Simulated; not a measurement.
{"formula": "Cs3Bi2Br9", "space_group": "P-3m1", "property": "point defect", "of": {"defect": "Co on Bi's site"}, "method": {"name": "HSE06 supercell at one k-point, with the atoms held where r²SCAN+rVV10 left them after a search in PBEsol, and corrected for its size", "program": "VASP 6.6.1, with our DFT code for the band gap and the permittivities, and pydefect 0.10.1 for the correction", "known_error": "Twelve levels of V to Ni in five semiconductors, none an oxide or halide, lay 0.2 eV too near the valence band on average and up to 0.75."}, "notes": ["Charges from +2 to −2 were calculated, in a supercell of 56 atoms whose images lie 9.8 Å apart. There, at one mean-value k-point, away from Γ, VASP relaxed 26 defect structures with PBEsol, and then, with r²SCAN+rVV10, the best at each charge that the defect held. A relaxation stops, often at its first step in the second functional, once it is predicted to gain under 4 meV more in the first or 8 meV in the second, and that gain is counted. One that runs out of steps may have up to 50 meV left. The size correction (after Kumagai and Oba) uses a static permittivity taken as 9.5 to 9.7 by axis. In our DFT code's perturbation theory with r²SCAN a polar vibration is too near zero in frequency to fix the permittivity, and that vibration is taken as real and very soft.", "An electron that might trap itself beside it wasn't sought.", "The remaining notes are on the crystal's structure and ground state.", "Without spin–orbit coupling, the gap in r²SCAN+rVV10 of a compound of Pb, Bi or Po can be far wider than the real one, as it is in PbTe and Bi₂Te₃.", "With spin–orbit coupling a gap in r²SCAN+rVV10 is usually too narrow, so it needn't be nearer the real one than the gap without."], "caution": "Some of these results are doubtful; see the notes after them.", "values": {"stable_charges": null, "transition_levels": null}, "structure": {"cell": {"a": 7.896, "c": 9.798}, "sites": [["Cs", "1a", 0, 0, 0], ["Cs", "2d", "1/3", "2/3", 0.336], ["Bi", "2d", "1/3", "2/3", 0.8068], ["Br", "3e", 0.5, 0, 0], ["Br", "6i", 0.1638, 0.8362, 0.6593]], "relaxed_in": "r²SCAN+rVV10", "starting_structure": "a measured one from the Crystallography Open Database"}, "ground_state": {"method": "r²SCAN+rVV10", "program": "our DFT code", "energy_above_hull_meV_per_atom": 0, "magnetic_order": "none"}, "notes_on_the_results": {"notes": ["VASP then ran HSE06 on five of the defect's structures and on the perfect cell, with the atoms held. Those are the states that were stable in r²SCAN or might become so, with any other spin that lay lowest in PBEsol but that neither of the two could hold, and the hybrid hasn't tested any other charge. The valence-band top is the perfect cell's highest level, moved by r²SCAN's step from its k-point to the true top, and the gap of 3.1 eV is HSE06's by our DFT code. These values leave out spin–orbit coupling, which narrows the ground state's gap by 0.85 eV.", "Its levels in HSE06 aren't settled, since the study in r²SCAN, with self-interaction taken out, traps a hole on it, and the hybrid binds it less than that study does, and by under 0.6 eV if at all, on a structure from that study.", "Counting from the valence-band top, the study from r²SCAN+rVV10's energies, in the same gap, has (+1/0) at 0.35 eV; (0/−1) at 0.73 eV. That study's energy at a charge of +1 isn't plain r²SCAN's, whose self-interaction tends to spread a carrier. The trapped hole's energy is taken from its orbital, as calculated in the same structure without that carrier. Not all of that study's levels are settled.", "These further numbers aren't settled. By HSE06's own states, at +1, 0, −1 and −2, (+1/0) lies 0.09 eV above the valence-band top, and (0/−1) lies 0.10 eV above the valence-band top.", "Another form of this crystal is 4 meV per atom lower, so this one may be unstable to a distortion that this supercell can't hold."]}, "run_times": {"this_property": ["Our DFT code, r²SCAN single point, 2 runs (14 atoms): 8 s (18 k-points) and 23 s (100 k-points) on 4 vCPUs (AMD EPYC).", "Our DFT code, r²SCAN single point with band energies (14 atoms, 18 k-points, bands at 45 k-points): 11 s on 16 vCPUs (AMD EPYC).", "Our DFT code, r²SCAN single point with band energies (14 atoms, 18 k-points, bands at 15 k-points): 18 s on 4 vCPUs (AMD EPYC).", "Our DFT code, HSE06 single point with band energies (14 atoms, 18 k-points, bands at 2 k-points): 85 s on 16 vCPUs (Intel Xeon).", "Our DFT code, r²SCAN single point with band energies (14 atoms, 36 k-points, bands at 4 k-points): 14 s on 4 vCPUs (Intel Xeon).", "Our DFT code, r²SCAN DFPT Γ-point phonons, permittivity and Born charges with their ground state (14 atoms, 36 k-points, further k-points of its own for the field's response): 56 s on 16 vCPUs (Intel Xeon).", "pydefect, finite-size charge corrections, 36 runs: 2 to 4 s each on 4 vCPUs, summing to 81 s.", "Its runs, timed or not, include those on the perfect crystal, and the semilocal search for the defect's structures."]}}